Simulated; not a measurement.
{"formula": "Tl3IF2", "space_group": "P2_1/m", "property": "spin–orbit splittings at the band edges", "method": {"name": "r²SCAN with spin–orbit coupling", "program": "dft", "known_error": "In our tests on 11 semiconductors with no atom heavier than tellurium, r²SCAN's split-off energies were typically 5% under the measured ones (in Carrier and Wei, arXiv:cond-mat/0403409), while its gaps are usually too narrow, and its spin splittings have had only one test against measurement (Sakano et al., arXiv:1205.3005)."}, "notes": ["The bands, and so the gap, were made self-consistent with spin–orbit coupling, with no atom moved.", "The crystal has an inversion, which with time reversal keeps every level twofold, so no band's spins are split.", "Coordinates of k are in the reciprocal axes of the conventional cell.", "The remaining notes are on the crystal's structure and ground state.", "Without spin–orbit coupling, the gap in r²SCAN+rVV10 of a halide of Tl or Pb is typically about 10% too narrow.", "With spin–orbit coupling a gap in r²SCAN+rVV10 is usually too narrow, so it needn't be nearer the real one than the gap without."], "values": {"r²SCAN_gap_without_the_coupling_eV": 2.82, "r²SCAN_gap_with_the_coupling_eV": 2.44, "valence_top_at": "zone-boundary point k = (0.5, 0, −0.5)", "conduction_bottom_at": "near k = (0.27, 0, −0.06)", "valence_spin_splitting_meV": 0, "valence_spin_splitting_coefficient_α_eV_Å": 0, "conduction_spin_splitting_meV": 0, "conduction_spin_splitting_coefficient_α_eV_Å": 0}, "structure": {"cell": {"a": 7.184, "b": 6.254, "c": 7.36, "beta": 99.54}, "sites": [["Tl", "2e", 0.1245, 0.25, 0.2902], ["Tl", "2e", 0.621, 0.25, 0.9534], ["Tl", "2e", 0.674, 0.25, 0.4397], ["I", "2e", 0.1254, 0.25, 0.8253], ["F", "4f", 0.4033, 0.0025, 0.3033]], "relaxed_in": "r²SCAN+rVV10", "starting_structure": "a calculated one from the Alexandria database"}, "ground_state": {"method": "r²SCAN+rVV10", "program": "dft", "energy_above_hull_meV_per_atom": 6, "magnetic_order": "none"}, "notes_on_the_results": {"notes": ["Without the coupling, neither edge is a threefold level that lies clear of the other bands, so no split-off energy is given."]}, "run_times": {"this_property": ["r²SCAN single point, 2 runs (12 atoms): 18 s (36 k-points) and 30 s (120 k-points) on 4 vCPUs (Intel Xeon).", "r²SCAN single point with band energies (12 atoms, 36 k-points, bands at 92 k-points): 15 s on 16 vCPUs (Intel Xeon).", "r²SCAN single point with band energies, 2 runs (12 atoms, 36 k-points): 21 s (bands at 8 k-points) and 37 s (bands at 43 k-points) on 4 vCPUs (Intel Xeon).", "r²SCAN+SOC single point with band energies (12 atoms, 36 k-points, with a search for the band edges over many further k-points): 27 s on 16 vCPUs (Intel Xeon).", "Together these used 18 vCPU-minutes."]}}